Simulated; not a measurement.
{"formula": "GaTa2F11", "space_group": "Ibam", "property": "effective masses", "method": {"name": "r²SCAN without spin–orbit coupling or phonons, as the bare bands' conductivity masses, averaged over each edge's carriers at 300 K", "program": "The DFT code and BoltzTraP2 26.3.1"}, "notes": ["A carrier's mass is the harmonic mean over directions.", "The distance to the next band is the least at one k-point, among the states within 0.1 eV of the edge.", "Spin–orbit coupling on its heavy atoms can change the masses markedly.", "Values are capped at 50 mₑ. A heavier mass is only rough, and the interpolation's noise can make it far too light.", "Coordinates of k are in the reciprocal axes of the conventional cell.", "The remaining notes are on the crystal's structure and ground state.", "The gap of a halide in r²SCAN is typically 25 to 35% too narrow, by our tests.", "With spin–orbit coupling a gap in r²SCAN is usually too narrow, so it needn't be nearer the real one than the gap without."], "caution": "Some of these results are doubtful; see the notes after them.", "structure": {"cell": {"a": 7.853, "b": 10.097, "c": 11.927}, "sites": [["Ga", "4a", 0, 0, 0.25], ["Ta", "8j", 0.1143, 0.3144, 0], ["F", "4d", 0.5, 0, 0], ["F", "8j", 0.1342, 0.7103, 0], ["F", "16k", 0.0993, 0.181, 0.1115], ["F", "16k", 0.2376, 0.4038, 0.1129]], "relaxed_in": "r²SCAN", "starting_structure": "a calculated one from the Alexandria database"}, "values": {"electron_mass_mₑ": 3.8, "electron_masses_by_direction_mₑ": {"along b": 2.3, "along a": 3.0, "along c": "over 50"}, "electron_density_of_states_mass_mₑ": 5.3, "effective_density_of_conduction_states_at_300_K_per_cm3": 3.1e+20, "conduction_bottom_at": "Γ", "distance_to_the_next_conduction_band_eV": 0.07, "hole_mass_mₑ": 2.5, "hole_masses_by_direction_mₑ": {"along c": 1.5, "along b": 3.2, "along a": 5.1}, "hole_density_of_states_mass_mₑ": 2.7, "effective_density_of_valence_states_at_300_K_per_cm3": 1.1e+20, "valence_top_at": "zone-boundary point k = (0, 0, 1)", "distance_to_the_next_valence_band_eV": 0.03}, "ground_state": {"method": "r²SCAN", "program": "dft", "energy_above_hull_meV_per_atom": 58, "magnetic_order": "none"}, "notes_on_the_results": {"notes": ["Electrons, whose edge lies at Γ: 2.26 mₑ along b, 2.98 along a and 77 along c, with a harmonic mean of 3.79. Their density-of-states mass, with all bands and valleys, is 5.30 mₑ. At the edge's own wavevector, the next band lies 0.11 eV higher. Among the states within 0.1 eV of the edge, that vertical distance falls to about 0.07 eV."], "on_the_method": {"known_error": "We have no test on bands as narrow as its electrons', whose masses depend strongly on the functional, and whose real carriers often hop as small polarons, while in our tests the holes' masses of nine semiconductors were 13% off HSE06's."}}, "run_times": {"this_property": ["r²SCAN single point with band energies, 6 runs (28 atoms, 3×3×3 k-mesh): from 7 s (bands at 16 k-points) to 42 s (bands at 320 k-points) on 16 vCPUs (AMD EPYC), summing to 2.5 min.", "BoltzTraP2, band interpolation and Boltzmann transport (28 atoms, 7 bands, 396 irreducible k-points): 14 s on 4 vCPUs (AMD EPYC).", "Together these used 40 vCPU-minutes."]}}